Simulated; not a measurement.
{"formula": "Na2SiO2(OH)2·4H2O", "space_group": "P-1", "property": "Seebeck coefficient against doping and temperature", "of": {"carriers": "holes"}, "method": {"name": "Boltzmann equation at a constant relaxation time, on r²SCAN's bands with spin–orbit coupling and without rVV10", "program": "The DFT code and BoltzTraP2 26.3.1", "known_error": "In our only tests with gaps over 1 eV in r²SCAN, on three oxides and TiCoSb, whose gaps reach 2.2 eV, it fell short of all 14 measured coefficients, typically by a third."}, "notes": ["BoltzTraP2 interpolated the bands from 139 k-points that symmetry leaves distinct, and misses further points near the edges by about 1 meV.", "Each mass is that of one parabolic band with as many holes and the same conductivity or Seebeck coefficient.", "The values without an axis are for grains of all orientations side by side. In so low a symmetry the axes are the conductivity's principal ones, which are found anew at each doping and temperature.", "While one sign of carrier conducts, the coefficient depends on how the relaxation time changes with energy, and not on its length. The second set of values has scattering in proportion to the density of states, which in doped crystals missed measurements by more, nearly always falling short, and sometimes had the wrong sign.", "Doping only moves the Fermi level in the static crystal's bands, which is crude at 10²¹ per cm³. Phonon drag and polarons are left out, and whether the crystal can be so doped or so heated isn't calculated.", "The remaining notes are on the crystal's structure and ground state.", "The gap in r²SCAN+rVV10 is typically 20 to 30% too narrow, by our tests."], "caution": "Some of these results are doubtful; see the notes after them.", "structure": {"cell": {"a": 6.593, "b": 7.843, "c": 8.425, "alpha": 108.71, "beta": 98.05, "gamma": 105.1}, "sites": [["Na", "2i", 0.129, 0.3133, 0.1612], ["Na", "2i", 0.3168, 0.5429, 0.6502], ["H", "2i", 0.0062, 0.8437, 0.2143], ["H", "2i", 0.0703, 0.7697, 0.5797], ["H", "2i", 0.1395, 0.1671, 0.4131], ["H", "2i", 0.1533, 0.469, 0.8915], ["H", "2i", 0.2488, 0.1908, 0.8454], ["H", "2i", 0.2821, 0.9181, 0.4399], ["H", "2i", 0.2912, 0.6869, 0.9879], ["H", "2i", 0.3846, 0.6795, 0.4051], ["H", "2i", 0.422, 0.139, 0.0422], ["H", "2i", 0.4586, 0.68, 0.2385], ["Si", "2i", 0.4699, 0.0359, 0.2667], ["O", "2i", 0.0868, 0.2745, 0.4215], ["O", "2i", 0.1286, 0.2398, 0.8729], ["O", "2i", 0.1722, 0.5959, 0.8868], ["O", "2i", 0.2598, 0.9761, 0.3511], ["O", "2i", 0.3254, 0.8167, 0.5766], ["O", "2i", 0.3847, 0.1541, 0.1551], ["O", "2i", 0.4198, 0.5964, 0.3032], ["O", "2i", 0.4876, 0.1483, 0.857]], "relaxed_in": "r²SCAN+rVV10", "starting_structure": "a calculated one from the Materials Project"}, "values": {"net_doping_per_cm3": [1e+18, 1e+19, 1e+20, 1e+21], "seebeck_coefficient_microvolt_per_K": {"300 K": [783, 585, 386, 185], "600 K": [822, 624, 425, 225], "900 K": [862, 664, 465, 268]}, "seebeck_coefficient_with_scattering_by_density_of_states_microvolt_per_K": {"300 K": [784, 586, 388, 193], "600 K": [863, 665, 467, 272], "900 K": [934, 735, 537, 343]}, "seebeck_coefficient_by_axis_microvolt_per_K": {"best conducting": {"300 K": [774, 576, 377, 176], "600 K": [806, 608, 409, 208], "900 K": [849, 650, 453, 262]}, "second": {"300 K": [790, 592, 393, 188], "600 K": [812, 614, 415, 213], "900 K": [860, 662, 464, 271]}, "third": {"300 K": [801, 603, 405, 209], "600 K": [884, 686, 488, 292], "900 K": [890, 691, 491, 274]}}, "conductivity_over_relaxation_time_1e18_per_ohm_m_s": {"300 K": [0.001, 0.01, 0.1, 0.91], "600 K": [0.00065, 0.0065, 0.064, 0.6], "900 K": [0.00052, 0.0052, 0.052, 0.5]}, "conductivity_over_relaxation_time_by_axis_1e18_per_ohm_m_s": {"best conducting": {"300 K": [0.0016, 0.016, 0.16, 1.4], "600 K": [0.00096, 0.0096, 0.095, 0.88], "900 K": [0.00071, 0.0071, 0.071, 0.67]}, "second": {"300 K": [0.001, 0.01, 0.099, 0.93], "600 K": [0.00064, 0.0064, 0.063, 0.59], "900 K": [0.00049, 0.0049, 0.049, 0.47]}, "third": {"300 K": [0.0004, 0.004, 0.039, 0.37], "600 K": [0.00034, 0.0034, 0.034, 0.34], "900 K": [0.00037, 0.0037, 0.037, 0.36]}}, "fermi_level_below_the_valence_band_top_eV": {"300 K": [-0.2, -0.14, -0.08, -0.01], "600 K": [-0.43, -0.31, -0.19, -0.06], "900 K": [-0.67, -0.49, -0.31, -0.12]}, "conductivity_mass_in_electron_masses": {"300 K": [28, 28, 28, 31], "600 K": [44, 44, 44, 47], "900 K": [54, 54, 54, 57]}, "seebeck_mass_in_electron_masses": {"300 K": [9.4, 9.4, 9.3, 8.4], "600 K": [6.4, 6.4, 6.3, 5.9], "900 K": [5.8, 5.8, 5.8, 5.6]}, "highest_power_factor_over_relaxation_time_1e10_W_per_m_K2_s": {"300 K": 3.1, "600 K": 3.0, "900 K": 3.6}, "doping_at_that_power_factor_per_cm3": {"300 K": 9e+20, "600 K": 1e+21, "900 K": 1e+21}, "seebeck_coefficient_at_that_power_factor_microvolt_per_K": {"300 K": 195, "600 K": 225, "900 K": 268}, "gap_of_these_bands_eV": 5.24}, "ground_state": {"method": "r²SCAN+rVV10", "program": "dft", "energy_above_hull_meV_per_atom": 3, "magnetic_order": "none"}, "notes_on_the_results": {"notes": ["The holes are so heavy that they may hop rather than move in bands, which the calculation assumes.", "The bands have a gap of 5.24 eV, against a gap of 5.24 eV without spin–orbit coupling. Without spin–orbit coupling the ground state has a narrower gap, of 5.13 eV, but these bands' own was kept.", "Within 0.3 eV of their top, the valence bands have maxima at the zone-boundary point k = (0.5, −0.5, 0) (one valley), at the zone-boundary point k = (0.5, 0, −0.5) (one valley, 0.04 eV lower), at the zone-boundary point k = (0.5, 0, −0.5) (one valley, 0.17 eV lower) and at the zone-boundary point k = (0.5, 0, −0.5) (one valley, 0.23 eV lower). Here k is in the reciprocal axes of the conventional cell. Valleys with a barrier of under 15 meV between them count as one.", "The highest power factor is sought among the dopings of 10¹⁷ to 10²¹ per cm³ that give the coefficient the carriers' own sign, and leave the Fermi level within 0.5 eV of the gap. At 600 and 900 K it is still rising at one of those limits."]}, "run_times": {"this_property": ["r²SCAN single point, 2 runs (42 atoms): 7 s (36 k-points) and 17 s (120 k-points) on 16 vCPUs (AMD EPYC).", "r²SCAN single point with band energies, 2 runs (42 atoms, 36 k-points): 11 s (bands at 30 k-points) and 21 s (bands at 145 k-points) on 16 vCPUs (AMD EPYC).", "r²SCAN+SOC single point with band energies, 3 runs (42 atoms, 36 k-points): from 28 s (bands at 7 k-points) to 1.8 min (bands at 111 k-points) on 16 vCPUs, summing to 3.0 min.", "BoltzTraP2, band interpolation and Boltzmann transport (42 atoms, 15 bands, 139 irreducible k-points): 6 s on 4 vCPUs (Intel Xeon).", "BoltzTraP2, band interpolation and search for valleys (42 atoms, 15 bands, 139 irreducible k-points): 3 s on 4 vCPUs (Intel Xeon).", "Together these used 64 vCPU-minutes."]}}